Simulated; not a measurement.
{"formula": "Y2Au5F21", "space_group": "P2/c", "property": "refractive index and optical absorption", "method": {"name": "r²SCAN by independent particles, moved to HSE06's gap, without excitons, local fields, phonons or spin–orbit coupling", "program": "dft", "known_error": "In our tests on 54 crystals with direct gaps over 1.2 eV, it missed the refractive index measured below the gap by 3% on average, while Abbe numbers were about a quarter too high, and absorption near the edge was often only half the measured."}, "notes": ["If p, d or f levels of Au form a band edge, spin–orbit coupling mixes them, which can brighten a weak or forbidden transition, though not one that parity forbids, and can shrink the spread between polarisations.", "If this gap lies between the filled and the empty d levels of Au, excitations within that shell can absorb light far below it.", "The onsets share the error of HSE06's gap. In our one test on a compound with trivalent Cu, Ag or Au, the mixed-valent AgO, HSE06's gap was a few tenths of an eV narrower than the measured one, though it often overstates other metals' gaps between d levels.", "The remaining notes are on the crystal's structure and ground state.", "In our tests on compounds of Rh, Ir, Pd, Pt or Au with oxygen or a halogen, the gap in r²SCAN was typically 30 to 50% narrower than HSE06's, which may itself be too wide.", "With spin–orbit coupling a gap in r²SCAN is usually too narrow, so it needn't be nearer the real one than the gap without."], "caution": "Some of these results are doubtful; see the notes after them.", "values": {"refractive_index_at_long_wavelengths": 1.65, "electronic_permittivity": 2.73, "refractive_index_at_589_nm": 1.68, "refractive_index_at_589_nm_by_polarisation": {"perpendicular to the bc plane": 1.62, "along c": 1.7, "along b": 1.71}, "birefringence_at_long_wavelengths": 0.077, "birefringence_at_589_nm": 0.084, "abbe_number": 38, "onset_of_direct_absorption_at_1_per_μm_eV": 4.33, "onset_above_band_gap_eV": 0.18, "onset_of_direct_absorption_at_10_per_μm_eV": 5.77, "direct_absorption_at_589_nm_per_μm": 0, "efficiency_of_an_ideal_solar_cell_0.5_μm_thick_by_direct_absorption_percent": 0.0}, "structure": {"cell": {"a": 9.006, "b": 7.952, "c": 14.763, "beta": 126.43}, "sites": [["Y", "4g", 0.3137, 0.3296, 0.4983], ["Au", "2e", 0, 0.9738, 0.25], ["Au", "4g", 0.1931, 0.4387, 0.7072], ["Au", "4g", 0.3728, 0.1736, 0.0976], ["F", "2b", 0.5, 0.5, 0], ["F", "4g", 0.0342, 0.46, 0.416], ["F", "4g", 0.101, 0.1983, 0.8619], ["F", "4g", 0.1028, 0.1422, 0.369], ["F", "4g", 0.1939, 0.2953, 0.6018], ["F", "4g", 0.1922, 0.4145, 0.311], ["F", "4g", 0.2437, 0.1636, 0.1628], ["F", "4g", 0.3608, 0.417, 0.1056], ["F", "4g", 0.3789, 0.0681, 0.5913], ["F", "4g", 0.4135, 0.3198, 0.8224], ["F", "4g", 0.4826, 0.1739, 0.4621]], "relaxed_in": "r²SCAN", "starting_structure": "a measured one from the Crystallography Open Database"}, "ground_state": {"method": "r²SCAN", "program": "dft", "energy_above_hull_meV_per_atom": 0, "magnetic_order": "none"}, "notes_on_the_results": {"notes": ["Every transition is moved up by 1.68 eV, which makes the least direct gap 4.16 eV, as in HSE06. That is also its band gap, to within 0.02 eV.", "The transition across r²SCAN's least direct gap, at Γ, is forbidden or nearly so: its Kane energy 2|p|²/m is under 0.01 eV. No transition at that point up to 3.0 eV higher has a mean Kane energy of 1 eV.", "Some polarisation reaches 1 per μm at 4.29 eV, and at 4.40 eV all of them do, a spread of 0.11 eV. The first polarisation lies along b and the last perpendicular to the ab plane, 90° apart.", "Up to 11 eV, the mean ε₂, smoothed, has peaks of 0.45 at 4.8 eV and 6.3 at 8.1 eV.", "Spin–orbit coupling, which is left out, narrows the least direct gap by 0.08 eV, and may move the onsets by as much.", "In hindsight, the test on AgO probably shows no error of HSE06's.", "The remaining notes are on the crystal's structure and ground state.", "The ground state's band edges weren't searched for again with spin–orbit coupling, so its gap with that may be too wide."]}, "run_times": {"this_property": ["HSE06 single point with band energies (56 atoms, 12 k-points, bands at 6 k-points): 1.9 min on 32 vCPUs (AMD EPYC).", "r²SCAN single point with independent-particle optics, 2 runs (56 atoms, 24 k-points): 49 s (1 k-point for the optics, 101 empty bands) and 20 min (196 empty bands) on 16 vCPUs (AMD EPYC).", "Together these used 6.4 vCPU-hours."]}}